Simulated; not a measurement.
{"formula": "RbCuCrTe2S", "space_group": "P2_1/m", "property": "band gap", "method": {"name": "HSE06, without phonons or spin–orbit coupling", "program": "dft", "known_error": "In our tests HSE06 left no gap in two magnets that are measured to have one of about 1 eV or more."}, "notes": ["The calculation keeps the crystal's symmetry, so it could miss a gap that needs orbitals or charges to order, or atoms to pair.", "The remaining notes are on the crystal's structure and ground state.", "Without a U, r²SCAN+rVV10 can turn an insulating sulfide or selenide with moments into a metal, as r²SCAN did GaV₄S₈ in our tests, though most such metals had no gap in HSE06 either.", "r²SCAN+rVV10 can give a metal moments that are too large, or that the real one lacks, and can choose the wrong order."], "caution": "The crystal's structure or ground state is in some doubt; see the notes after the results.", "structure": {"cell": {"a": 8.851, "b": 3.745, "c": 10.206, "beta": 114.43}, "sites": [["Rb", "2e", 0.2317, 0.25, 0.2432], ["Cu", "2e", 0.4339, 0.25, 0.9042], ["Cr", "2e", 0.8492, 0.25, 0.3666], ["Te", "2e", 0.3822, 0.25, 0.6393], ["Te", "2e", 0.7522, 0.25, 0.0666], ["S", "2e", 0.9734, 0.25, 0.6224]], "relaxed_in": "r²SCAN+rVV10", "starting_structure": "a calculated one from the Open Quantum Materials Database"}, "values": {"band_gap_eV": 0.0}, "ground_state": {"method": "r²SCAN+rVV10", "program": "dft", "energy_above_hull_meV_per_atom": 40, "band_gap_eV": 0.0, "band_gap_with_spin_orbit_eV": 0.0, "magnetic_order": "ferromagnetic", "kind_of_order_is_decided_in_this_method": false}, "notes_on_the_results": {"notes": ["Neither spin has a gap at the Fermi level in HSE06.", "The remaining notes are on the crystal's structure and ground state.", "The magnetic order is undecided, since the lowest states are too close to rank with confidence."]}, "run_times": {"this_property": ["HSE06 single point with band energies (12 atoms, 63 k-points, bands at 13 k-points, spin-polarised): 2.8 min on 16 vCPUs (Intel Xeon).", "HSE06 single point with band energies (12 atoms, 63 k-points, bands at 13 k-points, spin-polarised): 2.4 min on 32 vCPUs (Intel Xeon).", "PBEsol+U single point, 6 runs (12 atoms, 12 k-points, spin-polarised): 12 to 23 s each on 4 vCPUs (Intel Xeon), summing to 1.7 min.", "PBEsol+U search for the lowest filling of the orbitals (12 atoms, 12 k-points, spin-polarised, light settings): 19 s on 4 vCPUs (Intel Xeon).", "Together these used 2.2 vCPU-hours."]}}